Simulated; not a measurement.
{"fragment": "CH3", "formula": "CH3", "covered_by": "Me-amd*, 4 in the cell, or 2.7 a nm²", "abbreviations": {"Me-amd": "N,N'-dimethylacetamidinate, C4H9N2"}, "face": "CoSi₂(111)", "about": "Part of a network of reactions for the thermal atomic layer deposition of CoSi2 on itself. The slab was cut from the crystal at rev-vdW-DF2's lattice (a = 5.349 Å), and is 10.7 Å thick, with its lowest 50% of atoms held and Si outermost. In rev-vdW-DF2 it had the lowest surface energy of 18 endings of 9 low-index faces that aren't polar, each in its smallest cell, at chemical potentials midway between those of the film's equilibria with its two neighbouring solids. In rev-vdW-DF2's tests of this slab with Cl, CO and an adatom, a finer k-mesh than the energies' moved an energy of adsorption by up to 0.02 eV (1.6%), a wider cell (where the site was the same) by 0.01 eV (1.2%), and more held layers by 0.09 eV (7.5%), where the percentages are of those energies' mean size.", "method": "Plane-wave PAW DFT in our DFT code. rev-vdW-DF2 made the structures and vibrations, from starts that learned potentials proposed, and r²SCAN+rVV10, optB88-vdW and RPBE are single points on those structures. optB88-vdW is close kin to rev-vdW-DF2, so their agreement shows little. RPBE has no dispersion, so it binds large fragments too weakly, to the slab and to each other. A star marks what is adsorbed. Energies are electronic, with no zero-point energy unless they say so. PET-MAD ran with D3 dispersion. The slab is Co48Si96, with its lowest 72 atoms held, in a cell of 1.49 nm² by 27.5 Å, with a dipole correction. Its k-mesh is 2×2 shifted for structures and 3×3 shifted for energies, which are extrapolated from a Gaussian smearing of 0.2 eV. Each energy had a search for lower electronic states. rev-vdW-DF2's also tested for a magnet, and the other methods have spin only where it found one. In a bond or a structure the slab's atoms are marked (s) and the layer's (l), and z is from the slab's highest atom under the layer alone. Atoms count as bonded within 1.22 times the sum of their covalent radii plus 0.1 Å, and hollows of different stacking aren't told apart. Wavenumbers are with the slab held still, so by the reduced mass the stretch of a bond to one of its atoms is too low, by up to about half where that atom is much the lighter. The layer is held still too, so the stretch of a heavy atom's bond to one of its light atoms can be several times too low. The layer's copies are spectators, and whatever the equation names is added to them. Every structure has that same count, which stay whole on the slab but are arranged anew, and its energy is taken against the layer alone, as its own search arranged it, which needn't be the lowest way. What is added can squeeze the spectators into the rest of a small cell, which can cost more than on a wide face at this coverage. Only a metal atom that is added, bare or in a complex, may bond to spectators, and not if one of its ligands is their like. Any other bond to one counts as another species, and so as another step. Whether such a layer would form, or last at a process's temperature, isn't tested here.", "the_layer_alone_in_rev-vdW-DF2": {"copies_by_their_bonds": {"N to 1 Co; N to 1 Si": 3, "N to 1 Co and 1 Si; N to 1 Si": 1}}, "known_errors": ["Against 9 binding energies of H, O and small molecules on Ru, Rh and Ir, derived from measurements, the mean absolute error was 0.33 eV (29% of the mean size) in rev-vdW-DF2, 0.49 (43%) in r²SCAN+rVV10, 0.33 (29%) in optB88-vdW and 0.29 (25%) in RPBE. In rev-vdW-DF2, all of them were too strong. RPBE's error is mostly that of NH₃ and two alkanes, which it binds too weakly or not at all. In rev-vdW-DF2, 7 differences between them of over 0.2 eV (0.61 on average) were 25% off, and 100% had the right sign. So rev-vdW-DF2 missed our pass mark (0.2 eV and 25%, with differences under 50% off and 85% right in sign). Trends between faces are barely tested. No measured case had a halogen, a precursor or a large ligand, or was on Mo or a compound.", "That check is of clean faces. Among spectators only two values were checked, water's binding among O on Ru and CO's barrier to burning among O on Rh (with 0.44 of a layer, against the measured 0.5), and the mean absolute error was 0.18 eV (20% of the mean size) in rev-vdW-DF2, 0.33 (37%) in r²SCAN+rVV10, 0.18 (21%) in optB88-vdW and 0.27 (30%) in RPBE. These are too few for a pass.", "A lower arrangement may exist. A fragment that is no step's reactant has seldom had such a start.", "Of 161 random states and tops on covered faces, a search twice as long from another seed found one lower by over 0.1 eV for 29 (18%), by 1.12 eV at most, and only a higher one for 25. It found one for 1 of the 2 that had none.", "In 14 random cases with no spin in the narrower cells, VASP's r²SCAN+rVV10 gave the saddles' heights over their two ends within 0.008 eV of this program's on average (1.0% of their mean size), and 0.04 eV at worst."], "search": "The learned potential PET-MAD relaxed 68 starts, and then 32 changes to the lowest. Some were set aside, as a spectator broke up (15 starts). Another learned potential relaxed the lowest again. DFT relaxed 4 of the proposed structures.", "reaction": "CH3(g) → CH3*", "its_energy_eV": {"covered": {"rev-vdW-DF2": -2.49, "r²SCAN+rVV10": -2.24, "optB88-vdW": -2.61, "RPBE": -1.88, "range": "0.73 eV, 32% of their mean size (0.37 eV without RPBE)", "signs": "agree"}, "clean": {"rev-vdW-DF2": -2.35, "r²SCAN+rVV10": -2.34, "optB88-vdW": -2.32, "RPBE": -1.9}}, "rise_from_the_clean_face_eV": {"rev-vdW-DF2": -0.15, "r²SCAN+rVV10": 0.1, "optB88-vdW": -0.29, "RPBE": 0.02, "range": "0.39 eV, 279% of their mean size (0.39 eV without RPBE)", "signs": "differ"}, "in_rev-vdW-DF2": {"bonded": "C to 1 Si", "bonded_on_the_clean_face": "C to 1 Si", "bonds_to_the_slab_Å": {"C1–Si(s)": [1.92]}, "own_bonds_Å": {"C1–H2": 1.1, "C1–H3": 1.1, "C1–H4": 1.1}, "bader_charge_e": -0.67, "bader_charges_e": {"C1": -0.64, "H2": -0.02, "H3": -0.0, "H4": -0.0}, "work_function_eV": {"the_layer_alone": 2.35, "with_it": 2.42}, "to_the_nearest_spectators_Å": ["H2–H(l) 2.33", "H4–C(l) 2.77", "H3–H(l) 3.64"], "structure_Å": "C1 0.00 0.00 1.83; H2 0.57 0.84 2.26; H3 -1.05 0.06 2.15; H4 0.42 -0.95 2.20; Si(s) 0.09 0.01 -0.08; H(l) 1.30 2.94 2.96; C(l) 2.47 -2.81 2.38; H(l) -2.89 -2.96 3.05"}, "notes": ["Some of the clean face's values are from a cell of another width."], "run_times": ["a search for a fragment's layers with the learned potential PET-MAD (249 atoms): 7,604 s on 16 vCPUs (AMD EPYC).", "anneals by molecular dynamics, and relaxations with a learned potential, and not DFT (204 atoms): 134 s on one shared H100.", "relaxations with a learned potential, and not DFT, 2 runs (204 to 208 atoms): 2 s each on one shared H100.", "rev-vdW-DF2 relaxation of a slab in our DFT code, 8 runs (204 to 208 atoms): 276 to 870 s each on 16 vCPUs (AMD EPYC, Intel Xeon).", "rev-vdW-DF2 single point on a slab in our DFT code, with a search for lower electronic states, 3 runs (204 to 208 atoms): 355 to 492 s each on 32 vCPUs (AMD EPYC, Intel Xeon).", "a search for a fragment's poses with the learned potential PET-MAD (148 atoms): 307 s on 16 vCPUs (Intel Xeon).", "a search for a fragment's poses among spectators with the learned potential PET-MAD (208 atoms): 1,374 s on 16 vCPUs (Intel Xeon).", "r²SCAN+rVV10 single point on a slab in our DFT code, with a search for lower electronic states, 2 runs (204 to 208 atoms): 180 to 185 s each on 32 vCPUs (AMD EPYC).", "optB88-vdW single point on a slab in our DFT code, with a search for lower electronic states, 2 runs (204 to 208 atoms): 84 to 86 s each on 32 vCPUs (AMD EPYC, Intel Xeon).", "RPBE single point on a slab in our DFT code, with a search for lower electronic states, 2 runs (204 to 208 atoms): 35 to 52 s each on 32 vCPUs (AMD EPYC).", "rev-vdW-DF2 single point on a slab in our DFT code, with a search for lower electronic states (204 atoms): 98 s on 16 vCPUs (Intel Xeon).", "rev-vdW-DF2 force constants of an adsorbate by finite differences in our DFT code (208 atoms): 830 s on 16 vCPUs (AMD EPYC)."]}